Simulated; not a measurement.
{"formula": "La2Zn3Ge6", "space_group": "Cmcm", "property": "orbital make-up of the electronic states", "method": {"name": "r²SCAN, with Löwdin's projections of the states", "program": "our DFT code", "known_error": "In our tests on 61 crystals, our DFT code and VASP agreed within 0.05 eV on a centre and 1 point on a share nine times in ten, but another choice of orbitals often changes a share by 10 to 60% of itself, and typically moves a centre by 0.1 eV, or by 0.3 for an early metal's d and 0.7 for a metal's p."}, "notes": ["Our DFT code projects the states on free atoms' orbitals, made orthogonal by Löwdin's method, and our own script averages over energy, so counts and shares are approximate.", "A shell's centre is the mean energy of the middle 80% of its filled states, over all its element's atoms, and its marks are the means around their 10% and 90% points. Its count includes its share of the bonds, so a formally empty shell has one too.", "In our tests against measurement (in arXiv:1505.05245 and arXiv:2007.11150), r²SCAN put the d states of Zn and Cd 1.6 to 3.2 eV too high.", "Energies are from the Fermi level, and states are counted down to −12 eV, or −17 for La 5d, Zn 3d, Ge 4s and Ge 4p. A shell may have gaps between its marks, so its centre is a mean and needn't be a level. Weight in a distant band can pull a mark far out, and the centre too.", "Densities of states are of both spins, and are converged to about 5%, except beside narrow peaks and in dips. Those at the Fermi level are averaged over about 0.1 eV, so beside a steep edge they take in its tail.", "The rest of the states lies in shells that aren't named, such as most elements' outer s, or in no orbital, as between the atoms. Most metals' empty p shells aren't projected on, so their neighbours' counts and shares take in part of that weight.", "The d shell of La is wide enough to take in part of the neighbours' states, so its weight in the filled states and at the Fermi level can be too high.", "The f shell of La is empty in the free atom, so its count is mixed in from other states, and its weight in the filled states and at the Fermi level depends much on the projection."], "structure": {"cell": {"a": 6.005, "b": 24.912, "c": 6}, "sites": [["La", "4c", 0, 0.1057, 0.25], ["La", "4c", 0, 0.3943, 0.25], ["Zn", "4c", 0, 0.6615, 0.25], ["Zn", "8e", 0.2405, 0, 0], ["Ge", "4c", 0, 0.5583, 0.25], ["Ge", "4c", 0, 0.9361, 0.25], ["Ge", "16h", 0.2126, 0.202, 0.5376]], "relaxed_in": "r²SCAN", "starting_structure": "a measured one from the Crystallography Open Database"}, "values": {"filled_shells": {"La 5d": {"electrons_per_atom": 2.3, "centre_eV": -3.14, "lower_mark_eV": -8.6, "upper_mark_eV": -0.9}, "La 4f": {"electrons_per_atom": 0.2, "centre_eV": -1.77, "lower_mark_eV": -5.5, "upper_mark_eV": -0.3}, "Zn 3d": {"electrons_per_atom": 9.9, "centre_eV": -7.93, "lower_mark_eV": -8.2, "upper_mark_eV": -7.6}, "Ge 4s": {"electrons_per_atom": 1.4, "centre_eV": -8.77, "lower_mark_eV": -11.4, "upper_mark_eV": -4.3}, "Ge 4p": {"electrons_per_atom": 3.0, "centre_eV": -3.21, "lower_mark_eV": -7.7, "upper_mark_eV": -1.1}}, "states_at_the_fermi_level_per_eV_per_atom": 0.23, "mean_states_per_eV_per_atom_in_ranges_from_the_fermi_level": {"−1.5 to 0 eV": 0.27, "−0.3 to 0 eV": 0.16, "0 to 0.3 eV": 0.25, "0 to 1.5 eV": 0.44}, "shares_at_the_fermi_level_percent": {"Ge 4p": 44, "La 5d": 32, "Ge 4s": 7, "La 4f": 6, "Zn 3d": 1, "the rest": 10}, "states_at_the_fermi_level_per_eV_per_atom_of_its_element": {"La 5d": 0.41, "La 4f": 0.076, "Zn 3d": 0.008, "Ge 4s": 0.029, "Ge 4p": 0.18}}, "ground_state": {"method": "r²SCAN", "program": "our DFT code", "energy_above_hull_meV_per_atom": 0, "magnetic_order": "none"}, "notes_on_the_results": {"notes": ["Within 1.5 eV of the Fermi level the density of states, per eV and atom and averaged over about 0.1 eV, is highest (0.89) at the upper end of that range. Within 1.5 eV of the Fermi level it is lowest (0.14) at −0.20 eV."]}, "run_times": {"this_property": ["Our DFT code, r²SCAN single point with density of states (22 atoms, 6×6×6 k-mesh, 11×11×11 k-mesh for the density of states): 2.9 min on 16 vCPUs (Intel Xeon)."]}}